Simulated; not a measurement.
{"formula": "Sc2PtIn", "space_group": "P4/mmm", "property": "plasma frequency and Fermi velocity", "method": {"name": "r²SCAN", "program": "The DFT code and BoltzTraP2 26.3.1", "known_error": "In our tests on 28 metals, its plasma frequencies missed the measured ones by 13% in the median and were mostly too high, most of all in the magnets Fe and FeSn, at 1.7 and 2.6 times the measured."}, "notes": ["BoltzTraP2 interpolated the bands from 234 irreducible k-points. The sums over the Fermi surface are at 300 K, without spin–orbit coupling. The plasma frequency is Drude's, unscreened. All electrons are taken to have one mean free path λ, which isn't calculated. Correlations that make electrons heavier are left out."], "structure": {"cell": {"a": 3.32, "c": 7.32}, "sites": [["Sc", "2g", 0, 0, 0.2171], ["Pt", "1c", 0.5, 0.5, 0], ["In", "1d", 0.5, 0.5, 0.5]], "relaxed_in": "r²SCAN", "starting_structure": "a calculated one from the Alexandria database"}, "values": {"plasma_frequency_eV": 4.64, "rms_fermi_velocity_1e5_m_per_s": 4.75, "resistivity_times_mean_free_path_1e-16_ohm_m2": 12.4, "lowest_plasma_frequency_eV": 4.35, "highest_plasma_frequency_eV": 4.79, "resistivity_times_mean_free_path_along_best_axis_1e-16_ohm_m2": 12.1, "resistivity_times_mean_free_path_along_worst_axis_1e-16_ohm_m2": 13.1}, "ground_state": {"method": "r²SCAN", "program": "dft", "energy_above_hull_meV_per_atom": 52, "magnetic_order": "none"}, "notes_on_the_results": {"notes": ["The plasma frequency is 4.79 eV in the ab plane and 4.35 along c, with a root mean square of 4.64. On their own k-mesh, these sums have 0.74 states per eV and atom at the Fermi level.", "The resistivity times λ is 12.1 × 10⁻¹⁶ Ω m² in the ab plane and 13.1 along c, with a harmonic mean of 12.4."]}, "run_times": {"this_property": ["r²SCAN single point with band energies, 3 runs (4 atoms, 576 k-points): from 7 s (bands at 105 k-points) to 12 s (bands at 320 k-points) on 4 vCPUs (AMD EPYC), summing to 31 s.", "BoltzTraP2, band interpolation and Boltzmann transport, 2 runs (4 atoms, 4 bands): 10 s (105 irreducible k-points) and 12 s (234 irreducible k-points) on 4 vCPUs (AMD EPYC).", "Together these used 3.5 vCPU-minutes."]}}